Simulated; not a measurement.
{"formula": "HgGa2Se4", "space_group": "I-4", "property": "relaxed structure and ground state", "method": {"name": "PBE", "program": "VASP 6.6.1", "in_general": "The crystal is relaxed with density functional theory in VASP, a plane-wave PAW code, using PBE, a GGA functional, with spin. DFT starts from a learned potential's guess (PET-MAD or PET-OMat) where that lies near the starting structure, and from the starting structure too where the guess goes far. A few collinear magnetic orders are tried wherever a moment survives, and the relaxation keeps the starting symmetry unless such an order lowers it. All this is at 0 K, for perfectly ordered crystals, without zero-point energy, spin–orbit coupling, a Hubbard U or long-range dispersion forces. VASP gives the energies, forces and stresses, and our own optimiser moves the atoms and the cell, with the stress corrected for the finite cutoff."}, "structure": {"cell": {"a": 5.876, "c": 11.01}, "sites": [["Hg", "2a", 0, 0, 0], ["Ga", "2b", 0, 0, 0.5], ["Ga", "2c", 0, 0.5, 0.25], ["Se", "8g", 0.2254, 0.2376, 0.6389]], "relaxed_in": "PBE", "starting_structure": "a calculated one from the Materials Project", "before_relaxation": {"space_group": "I-4", "cell": {"a": 5.803, "c": 10.873}, "sites": [["Hg", "2a", 0, 0, 0], ["Ga", "2b", 0, 0, 0.5], ["Ga", "2c", 0, 0.5, 0.25], ["Se", "8g", 0.225, 0.237, 0.6388]]}}, "values": {"volume_Å3_per_atom": 27.15, "density_g_per_cm3": 5.73, "formation_energy_eV_per_atom": -0.505, "band_gap_eV": 0.89, "least_direct_gap_eV": 0.89, "magnetic_order": "none"}, "notes_on_the_results": {"notes": ["Relaxed HgGa₂Se₄: space group I-4, 7 atoms in the primitive cell, 27.15 Å³ per atom, 5.73 g/cm³", "Neighbours: Hg has 4 Se at 2.71 Å [HgSe₄ tetrahedron]. Ga1 has 4 Se at 2.46 Å [GaSe₄ tetrahedron, angles 103 to 113°]. Ga2 has 4 Se at 2.46 Å [GaSe₄ tetrahedron, angles 104 to 120°]. Se has 2 Ga at 2.46 Å and 1 Hg at 2.71 Å.", "Formation energy: −0.505 eV per atom, from simple cubic Hg (space group Pm-3m, not its usual form), α-Ga (space group Cmce) and trigonal Se (space group P3_121).", "Magnetism: no moments survive from a start with parallel spins.", "Band gap (PBE): 0.89 eV, direct, at Γ."]}, "run_times": {"this_calculation": ["VASP, PBE single point, 3 runs (7 atoms): from 14 s (32 k-points, spin-polarised, light settings) to 30 s (128 k-points) on 16 vCPUs, summing to 68 s.", "The learned potential PET-OMat, finite-difference Hessian to precondition DFT's relaxation (7 atoms): 6 s on 4 vCPUs (AMD EPYC).", "VASP, PBE relaxation (7 atoms, 4×4×4 k-mesh, 4 steps): 1.8 min on 16 vCPUs (Intel Xeon).", "VASP, PBE single point with band energies (7 atoms, 5×5×5 k-mesh, bands at 100 k-points): 40 s on 16 vCPUs (Intel Xeon).", "Together these used 59 vCPU-minutes."]}}